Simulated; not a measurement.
{"step": "CH2CC* → CHCC* + H*", "face": "D0₂₃-ZrAl₃(110)", "about": "Part of a network of reactions for the thermal atomic layer deposition of ZrAl3 on itself. The slab was cut from the crystal at rev-vdW-DF2's lattice (a = 4.007, c = 17.296 Å), and is 8.6 Å thick, with its lowest 57% of atoms held and Al outermost. In rev-vdW-DF2 it had the lowest surface energy of 26 endings of 5 low-index faces that aren't polar, each in its smallest cell, at chemical potentials midway between those of the film's equilibria with its two neighbouring solids. In rev-vdW-DF2's tests of this slab with Cl, CO and an adatom, a finer k-mesh than the energies' moved an energy of adsorption by up to 0.03 eV (1.9%), a wider cell (where the site was the same) by 0.01 eV (0.7%), and more held layers by 0.05 eV (3.6%), where the percentages are of those energies' mean size. The film is taken to be this form of the crystal, though it may grow in another, or be amorphous.", "method": "Plane-wave PAW DFT in our DFT code. rev-vdW-DF2 made the structures and vibrations, from starts that learned potentials proposed, and r²SCAN+rVV10, optB88-vdW and RPBE are single points on those structures. optB88-vdW is close kin to rev-vdW-DF2, so their agreement shows little, and RPBE has no dispersion, so it binds large fragments too weakly. A star marks what is adsorbed. Each fragment is alone in its cell on a clean face, where a film that grows is crowded and rough. Energies are electronic, with no zero-point energy unless they say so. The slab is Al66Zr18, with its lowest 48 atoms held, in a cell of 1.47 nm² by 25 Å, with a dipole correction. Its k-mesh is 2×2 shifted for structures and 3×3 shifted for energies, which are extrapolated from a Gaussian smearing of 0.2 eV. Each energy had a search for lower electronic states. rev-vdW-DF2's also tested for a magnet, and the other methods have spin only where it found one. Wavenumbers are with the slab held still, so by the reduced mass the stretch of a bond to one of its atoms is too low, by up to about half where that atom is much the lighter. Reactants and products are each at their lowest found, and apart, from runs that aren't among those timed here. Atoms count as bonded within 1.22 times the sum of their covalent radii plus 0.1 Å, and hollows of different stacking aren't told apart.", "search": "The learned potential PET-MAD began 18 scans and 40 guesses with the bonds half made, and refined the lowest, which it also tried at 24 other places. Another learned potential climbed from 32 copies of the lowest tops. DFT tried 4 of the lowest paths, and a lower one may exist. Moves between sites and conformers are taken to be faster than the step. One calculator jumped between all these structures, which is the likely cause of any warning on its trajectory's energy.", "known_errors": ["Against 15 barriers of small molecules on Ru, Rh, Ir and NiAl, derived from measurements (three are those of functionals that match molecular beams, one of them RPBE), the mean absolute error was 0.41 eV (46% of the mean size) in rev-vdW-DF2, 0.50 (55%) in r²SCAN+rVV10, 0.35 (39%) in optB88-vdW and 0.16 (18%) in RPBE. On average rev-vdW-DF2 put the 7 from the gas 0.56 eV (77%) too low, the 5 splittings on the surface 0.29 eV (31%) too low and the 3 recombinations 0.28 eV (22%) too high. In rev-vdW-DF2, 29 differences between them of over 0.2 eV (0.87 on average) were 58% off, and 86% had the right sign. So rev-vdW-DF2 missed our pass mark (0.2 eV and 25%, with differences under 50% off and 85% right in sign). RPBE met it. Trends between faces are barely tested. No measured case had a halogen, a precursor or a large ligand, or was on Mo or a silicide.", "A random 162 steps were searched again on PET-MAD alone, about three times as hard and from another seed. In rev-vdW-DF2 its top was over 0.1 eV lower (about 14% of a typical barrier) in 24, and that much higher in 11. Only 10 of the lower ones were converged saddles that lead to the products, and those were at most 0.5 eV lower.", "As a test of the program alone, VASP made r²SCAN+rVV10 single points on the same structures for 1099 steps of smaller fragments without spin. Its barriers differed from our DFT code's by a mean 0.004 eV (0.6% of their mean size), and by at most 0.03."], "outcome": "The top is a saddle that was converged on DFT's forces, with a negative curvature along its mode. DFT relaxations from its two sides gave the structures before and after it. Those could stop at 0.05 eV/Å, so either may be a shelf and no true minimum.", "top_above_the_reactants_eV": {"rev-vdW-DF2": 1.28, "r²SCAN+rVV10": 1.3, "optB88-vdW": 1.31, "RPBE": 1.32, "range": "0.04 eV, 3% of their mean size (0.03 eV without RPBE)"}, "reaction_energy_eV": {"rev-vdW-DF2": 0.05, "r²SCAN+rVV10": 0.01, "optB88-vdW": 0.01, "RPBE": 0.11, "range": "0.10 eV, of values near zero (0.04 eV without RPBE)", "signs": "too near zero to tell"}, "rates": {"about": "By transition-state theory, at kT/h over the highest in free energy of the top and the two sides, with no tunnelling, diffusion or count of equivalent paths. Where two fragments meet, a constant is per site, and is to be multiplied by both coverages. The adsorbate's atoms vibrate harmonically on a rigid slab, with imaginary modes and those under 50 cm⁻¹ raised to that, which understates the entropy of what is loosely bound.", "°C": [200, 300, 400], "forward": {"rev-vdW-DF2_zero_point_change_to_the_top_eV": -0.18, "rev-vdW-DF2_prefactor_over_the_top_at_300_°C_per_s": "7.7e+12", "log10_rate_constant_per_s": {"rev-vdW-DF2": [1.0, 3.1, 4.7], "r²SCAN+rVV10": [0.8, 3.0, 4.5], "optB88-vdW": [0.7, 2.9, 4.5], "RPBE": [0.6, 2.8, 4.4], "range": [0.4, 0.3, 0.3], "range_without_RPBE": [0.3, 0.2, 0.2]}}, "backward": {"rev-vdW-DF2_zero_point_change_to_the_top_eV": -0.05, "rev-vdW-DF2_prefactor_over_the_top_at_300_°C_per_s": "1.5e+13", "log10_rate_constant_per_s": {"rev-vdW-DF2": [0.5, 2.8, 4.3], "r²SCAN+rVV10": [-0.1, 2.3, 3.9], "optB88-vdW": [-0.2, 2.2, 3.8], "RPBE": [0.8, 3.0, 4.5], "range": [1.0, 0.8, 0.7], "range_without_RPBE": [0.7, 0.6, 0.5]}}}, "in_rev-vdW-DF2": {"apart": {"CH2CC*": "C to 2 Al and 1 Zr; C to 1 Al and 1 Zr; C to 1 Al", "CHCC*": "C to 2 Al and 1 Zr; C to 1 Zr; C to 2 Al", "H*": "H to 2 Al"}, "along_the_path": {"before": {"eV_against_the_top_on_the_structures_mesh": -1.29, "parting_C3–H5_Å": 1.1, "bonded": "C to 2 Al and 1 Zr; C to 1 Al and 1 Zr; C to 1 Al"}, "top": {"eV_against_the_top_on_the_structures_mesh": 0.0, "parting_C3–H5_Å": 1.65, "bonded": "C to 2 Al and 1 Zr (×2); C to 1 Al; H to 2 Al"}, "after": {"eV_against_the_top_on_the_structures_mesh": -1.46, "parting_C3–H5_Å": 2.4, "bonded": "C to 2 Al and 1 Zr (×2); C to 1 Zr; H to 2 Al and 1 Zr"}}, "at_the_top": {"bonds_to_the_slab_Å": {"C1–Al(s)": [1.99, 1.99], "C1–Zr(s)": [2.45], "C2–Zr(s)": [2.42], "C2–Al(s)": [2.47, 2.51], "C3–Al(s)": [2.1], "H5–Al(s)": [1.84, 1.89]}, "own_bonds_Å": {"C1–C2": 1.38, "C2–C3": 1.37, "C3–H4": 1.1}, "bader_charge_e": -3.02, "bader_charges_e": {"C1": -1.44, "C2": -0.57, "C3": -0.56, "H4": 0.07, "H5": -0.51}, "work_function_eV": {"clean": 4.21, "with_it": 4.2}, "d_band_centre_of_the_bonded_atoms_when_clean_eV": 1.24, "largest_move_of_a_slab_atom_Å": 0.2, "wavenumbers_cm-1": "1315i 119 236 302 354 393 464 526 700 887 969 1020 1189 1508 3019", "structure_Å": "C1 0.00 0.00 0.62; C2 -1.01 0.90 0.89; C3 -1.99 1.44 1.66; H4 -2.05 1.43 2.76; H5 -2.73 2.70 0.90; Zr(s) -0.85 0.83 -1.53; Al(s) 1.80 0.36 -0.16; Al(s) -0.33 -1.82 -0.13; Al(s) -1.21 3.24 0.01; Al(s) -3.33 1.11 0.08"}}, "notes_on_the_results": {"doubts": ["The minimum just after the top lies 0.23 eV below the products apart, so the way back from there is that much higher."]}, "run_times": ["a search for a fragment's poses with the learned potential PET-MAD (89 atoms): 772 s on 16 vCPUs (Intel Xeon).", "a search for a step's saddles with the learned potential PET-MAD (89 atoms): 538 s on 16 vCPUs (AMD EPYC).", "rev-vdW-DF2 search for a saddle and its ends in our DFT code, with the learned potential PET-MAD choosing the steps, 2 runs (89 atoms): 374 to 615 s each on 16 vCPUs (AMD EPYC).", "rev-vdW-DF2 relaxation of a slab in our DFT code (84 atoms): 34 s on 16 vCPUs (Intel Xeon).", "rev-vdW-DF2 single point on a slab in our DFT code, with a search for lower electronic states, 3 runs (84 to 89 atoms): 63 to 903 s each on 16 vCPUs (AMD EPYC, Intel Xeon).", "r²SCAN+rVV10 single point on a slab in our DFT code, with a search for lower electronic states, 2 runs (84 to 89 atoms): 99 to 231 s each on 16 vCPUs (AMD EPYC, Intel Xeon).", "optB88-vdW single point on a slab in our DFT code, with a search for lower electronic states, 2 runs (84 to 89 atoms): 56 to 83 s each on 16 vCPUs (AMD EPYC, Intel Xeon).", "RPBE single point on a slab in our DFT code, with a search for lower electronic states, 2 runs (84 to 89 atoms): 31 to 37 s each on 16 vCPUs (AMD EPYC, Intel Xeon).", "searches for saddles and their ends with a learned potential, and not DFT (89 atoms): 26 s on one shared H100.", "rev-vdW-DF2 force constants of an adsorbate by finite differences in our DFT code (89 atoms): 462 s on 16 vCPUs (Intel Xeon)."]}